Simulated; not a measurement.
{"formula": "Sm3TlC", "space_group": "Pm-3m", "property": "Seebeck coefficient against doping and temperature", "of": {"carriers": "electrons"}, "method": {"name": "Boltzmann equation at a constant relaxation time, on HSE06's bands without spin–orbit coupling", "program": "Our DFT code and BoltzTraP2 26.3.1", "known_error": "In our tests on five undoped semimetals at 300 K, it had the wrong sign in two, and missed the measured coefficients by 8 to 79 μV/K, while it gave another, Fe₂VAl, a false gap of about 1 eV. In later tests with our DFT code on ScAs and WSi₂, whose bands overlap by over 1 eV, it had the right signs, and missed their small coefficients by up to 7 μV/K. Our only test on a doped crystal whose bands overlap by over 0.1 eV in r²SCAN was Cu₃SbSe₄, which is really a semiconductor, and there it missed measured coefficients by up to 370 μV/K. Those tests were with spin–orbit coupling. Our tests had bands that were fitted to HSE06's levels at fewer k-points."}, "notes": ["Each mass is that of one parabolic band with as many electrons and the same conductivity or Seebeck coefficient. Those are of the electrons alone, and count the undoped crystal's own among them.", "While one sign of carrier conducts, the coefficient depends on how the relaxation time changes with energy, and not on its length. The second set of values has scattering in proportion to the density of states, which in doped crystals missed measurements by more, nearly always falling short, and sometimes had the wrong sign. Among undoped semimetals it had the measured sign in CoSi, NbP, NbAs, TaAs and ScAs, but on r²SCAN's bands not in Fe₂VAl.", "Doping only moves the Fermi level in the static crystal's bands, which is crude at 10²¹ per cm³. Phonon drag and polarons are left out, and whether the crystal can be so doped or so heated isn't calculated.", "The remaining notes are on the crystal's structure and ground state.", "Sm is calculated as trivalent, with its 4f electrons held in the core, so their moment and levels are left out. Its PAW file is pslibrary's, regenerated with an added f projector that was set by agreement with VASP.", "The ground state's values with spin–orbit coupling are our DFT code's without it, plus the changes that VASP finds in r²SCAN, since our DFT code can't add it with our PAW files that hold 4f electrons in the core."], "caution": "Some of these results are doubtful; see the notes after them.", "values": {"net_doping_per_cm3": [1e+18, 1e+19, 1e+20, 1e+21], "seebeck_coefficient_microvolt_per_K": {"300 K": [-7, -16, -72, -40], "600 K": [16, 12, -30, -77], "900 K": [22, 20, -5, -96]}, "seebeck_coefficient_with_scattering_by_density_of_states_microvolt_per_K": {"300 K": [8, 2, -44, -21], "600 K": [-7, -9, -27, -42], "900 K": [-26, -26, -35, -57]}, "conductivity_over_relaxation_time_1e18_per_ohm_m_s": {"300 K": [6.0, 6.1, 7.5, 37], "600 K": [12, 12, 13, 37], "900 K": [20, 20, 21, 38]}, "undoped_seebeck_coefficient_microvolt_per_K": {"300 K": -6, "600 K": 17, "900 K": 23}, "undoped_seebeck_coefficient_with_scattering_by_density_of_states_microvolt_per_K": {"300 K": 9, "600 K": -7, "900 K": -26}, "undoped_conductivity_over_relaxation_time_1e18_per_ohm_m_s": {"300 K": 6.0, "600 K": 12, "900 K": 20}, "undoped_carriers_of_each_sign_per_cm3": {"300 K": 5.8e+19, "600 K": 1.4e+20, "900 K": 2.6e+20}, "fermi_level_above_the_conduction_band_bottom_eV": {"300 K": [0.03, 0.03, 0.06, 0.24], "600 K": [0.03, 0.03, 0.05, 0.24], "900 K": [0.04, 0.04, 0.06, 0.22]}, "conductivity_mass_in_electron_masses": {"300 K": [0.5, 0.51, 0.54, 0.75], "600 K": [0.62, 0.62, 0.63, 0.76], "900 K": [0.69, 0.69, 0.7, 0.78]}, "seebeck_mass_in_electron_masses": {"300 K": [1.3, 1.3, 1.3, 1.3], "600 K": [1.3, 1.3, 1.3, 1.4], "900 K": [1.3, 1.3, 1.3, 1.4]}, "highest_power_factor_over_relaxation_time_1e10_W_per_m_K2_s": {"300 K": 7.3, "600 K": 22, "900 K": 35}, "doping_at_that_power_factor_per_cm3": {"300 K": 3e+20, "600 K": 1e+21, "900 K": 1e+21}, "seebeck_coefficient_at_that_power_factor_microvolt_per_K": {"300 K": -73, "600 K": -77, "900 K": -96}, "overlap_of_these_bands_eV": 0.04}, "structure": {"cell": {"a": 5.039}, "sites": [["Sm", "3c", 0, 0.5, 0.5], ["Tl", "1a", 0, 0, 0], ["C", "1b", 0.5, 0.5, 0.5]], "relaxed_in": "r²SCAN", "starting_structure": "a calculated one from the Materials Project"}, "ground_state": {"method": "r²SCAN", "program": "our DFT code", "energy_above_hull_meV_per_atom": 0, "magnetic_order_without_4f_moments": "none"}, "notes_on_the_results": {"notes": ["HSE06's levels were calculated at every k-point. A rough fit to them, from r²SCAN's bands, served only to choose the first of those k-points.", "The bands have an overlap of 0.04 eV, against an overlap of 0.07 eV in r²SCAN. A narrow gap or an overlap can change much with the method, and these results with it. The 4f electrons of Sm are held in the core. That leaves out their moments, which would scatter the carriers, and their levels, which may lie in the gap and trap them.", "Within 0.3 eV of their bottom, the conduction bands have minima at a point near k = (0.15, 0, 0) (6 valleys) and at Γ (one valley, shared by 2 bands, 0.01 eV higher). Here k is in the reciprocal axes of the conventional cell. Valleys with a barrier of under 15 meV between them count as one. Where two bands cross, the interpolation can make the crossing look like a valley.", "These bands leave out spin–orbit coupling, which our DFT code can't give with the PAW files that we made to hold 4f in the core. It would change the coefficient wherever it splits or moves a band's edge. In VASP's r²SCAN, the bands have an overlap of 0.11 eV with it, and an overlap of 0.09 eV without.", "The sums count the calculated bands' states within 1.2 eV of the band edges, with BoltzTraP2's limit on the Fermi function's argument (fd._FD_XMAX) set to 60. For the second set, our script finds the mean squared velocity at each energy in bins of 0.005 meV, on up to eight randomly shifted k-meshes.", "BoltzTraP2 interpolated the bands from 144 k-points that symmetry leaves distinct, and misses further points near the edges by about 2 meV. As a check, the sums were repeated with those further points in the interpolation, and on a coarser mesh of the interpolated bands, each time with other random shifts. That changes the given tables of Seebeck coefficients and conductivities by 1% or less, with a coefficient's size taken as at least 86 μV/K and at most 500.", "If the real crystal has a gap, even HSE06 may leave it too narrow or closed, since the structure was relaxed without one, which can move the bonds that set it.", "The undoped crystal's own electrons and holes change the coefficient by 10 μV/K or more up to 10²⁰ per cm³ at 300 K, up to 10²⁰ at 600 K and up to 10²¹ at 900 K, and the second set's often at heavier doping and lower temperature too. Those values, of which some even have their sign reversed, hang on the overlap, and on giving electrons and holes the same relaxation time.", "The undoped values hang on the overlap, and the coefficient above all on the assumption that electrons and holes have the same relaxation time. At 300, 600 and 900 K the two sets disagree even in its sign, so the bands alone don't settle it.", "The highest power factor is sought among the dopings of 10¹⁷ to 10²¹ per cm³ that give the coefficient the carriers' own sign, and leave the Fermi level within 0.5 eV of the overlap. At 600 and 900 K it is still rising at one of those limits. At 300, 600 and 900 K its coefficient is under 100 μV/K in size, so the carriers' own conduction of heat would leave a poor thermoelectric.", "The remaining notes are on the crystal's structure and ground state.", "The ground state's bands, in r²SCAN, touch or overlap only slightly, and that functional can close a real gap."]}, "run_times": {"this_property": ["Our DFT code, r²SCAN single point with band energies, 6 runs (5 atoms, 500 k-points): from 8 s (bands at 8 k-points) to 13 s (bands at 114 k-points) on 4 vCPUs (Intel Xeon), summing to 60 s.", "Gaussian-process model of a hybrid's correction to the bands, 5 runs: 1 to 2 s each on 4 vCPUs, summing to 9 s.", "Our DFT code, HSE06 single point with band energies, 6 runs (5 atoms, 54 k-points, light settings): from 68 s (bands at 20 k-points) to 18 min (bands at 207 k-points) on 16 vCPUs (Intel Xeon), summing to 26 min.", "BoltzTraP2, band interpolation and Boltzmann transport, 3 runs (5 atoms, 8 bands): from 32 s to 2.0 min (both of those: 144 irreducible k-points) on 4 vCPUs (AMD EPYC), summing to 3.4 min.", "BoltzTraP2, band interpolation and search for valleys (5 atoms, 8 bands, 144 irreducible k-points): 24 s on 4 vCPUs (AMD EPYC).", "Together these used 7.2 vCPU-hours."]}}